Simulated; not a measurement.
{"formula": "C4H6K2MoO11", "space_group": "P2_1", "property": "band gap", "method": {"name": "HSE06, without phonons or spin–orbit coupling, but for the values that name the coupling", "program": "dft"}, "notes": ["Coordinates of k are in the reciprocal axes of the conventional cell."], "values": {"band_gap_eV": 4.53, "gap_type": "direct", "valence_top_at": "zone-boundary point k = (0.5, 0, 0)", "conduction_bottom_at": "zone-boundary point k = (0.5, 0, 0)", "least_direct_gap_eV": 4.53, "band_gap_with_spin_orbit_eV": 4.51}, "structure": {"cell": {"a": 7.12, "b": 10.497, "c": 7.443, "beta": 95.03}, "sites": [["K", "2a", 0.0887, 0, 0.287], ["K", "2a", 0.3612, 0.2781, 0.0071], ["Mo", "2a", 0.0948, 0.9079, 0.7708], ["H", "2a", 0.1021, 0.1896, 0.6681], ["H", "2a", 0.1792, 0.2896, 0.5495], ["H", "2a", 0.2096, 0.7038, 0.3338], ["H", "2a", 0.3098, 0.5969, 0.8299], ["H", "2a", 0.3814, 0.4399, 0.4044], ["H", "2a", 0.5105, 0.5735, 0.3409], ["C", "2a", 0.2087, 0.6004, 0.3117], ["C", "2a", 0.2193, 0.576, 0.1108], ["C", "2a", 0.3891, 0.544, 0.4106], ["C", "2a", 0.424, 0.5826, 0.6051], ["O", "2a", 0.005, 0.247, 0.1524], ["O", "2a", 0.0401, 0.55, 0.3667], ["O", "2a", 0.1099, 0.4909, 0.0404], ["O", "2a", 0.1352, 0.3074, 0.2883], ["O", "2a", 0.1614, 0.2738, 0.6754], ["O", "2a", 0.2271, 0.8678, 0.6002], ["O", "2a", 0.2532, 0.0345, 0.9031], ["O", "2a", 0.2742, 0.9082, 0.9838], ["O", "2a", 0.2776, 0.5682, 0.6988], ["O", "2a", 0.3364, 0.636, 0.0284], ["O", "2a", 0.4234, 0.1217, 0.3288]], "relaxed_in": "r²SCAN+U+rVV10 (U = 2.7 eV on Mo)", "starting_structure": "a measured one from the Crystallography Open Database"}, "ground_state": {"method": "r²SCAN+U+rVV10", "program": "dft", "energy_above_hull_meV_per_atom": 340, "band_gap_eV": 3.29, "magnetic_order": "none"}, "notes_on_the_results": {"notes": ["The valence bands are as high at the zone-boundary point k = (0.5, 0, −0.5), to within 0.01 eV.", "The gap with spin–orbit coupling is HSE06's, less the 0.02 eV that the coupling takes from the gap in r²SCAN on this structure."], "on_the_method": {"known_error": "In our tests on 35 oxides of early transition metals to which it gave over 4 eV, HSE06's gap was always wider than the measured one, mostly an edge of absorption, by 1.0 eV on average."}}, "run_times": {"this_property": ["HSE06 single point with band energies (48 atoms, 12 k-points, bands at 6 k-points): 37 s on 16 vCPUs (AMD EPYC).", "r²SCAN single point, 2 runs (48 atoms): 17 s (24 k-points) and 20 s (72 k-points) on 16 vCPUs.", "r²SCAN single point with band energies, 2 runs (48 atoms, 24 k-points): 20 s (bands at 40 k-points) and 69 s (bands at 58 k-points) on 16 vCPUs.", "r²SCAN+SOC single point with band energies (48 atoms, 24 k-points, with a search for the band edges over many further k-points): 2.4 min on 16 vCPUs (AMD EPYC).", "Together these used 81 vCPU-minutes.", "Of these, the runs added for a hybrid functional (methods run: HSE06) used 9.9 vCPU-minutes.", "Of these, the runs added for a study of the band edges with spin–orbit coupling (methods run: r²SCAN, r²SCAN+SOC) used 71 vCPU-minutes.", "A calculation may also rest on runs that weren't added for it."]}}